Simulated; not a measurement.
{"material": "amorphous La₅₃Hf₄₇ oxide", "nominal_atomic_percent": {"Hf": 17.18, "La": 19.38, "O": 63.44}, "how_its_cells_were_made": "The learned potential PET-MAD-S 1.6 cooled 6 melts of about 101 atoms (starting temperature 4200 to 4500 K) at 92 to 99 K/ps, with its pressure corrected to DFT's, to 45% of their starting temperature, and then to 300 K in a few ps. VASP, in r²SCAN+rVV10 without spin, then relaxed each glass's atoms and volume at 0 K. Springs kept the hot anions from pairing. So fast a quench leaves more disorder than a real glass has, and the composition may really crystallise or unmix.", "cell": "Number 1 of 6. One cell's values scatter about the glass's.", "atoms_in_the_cell": {"Hf": 17, "La": 20, "O": 64}, "structure": {"method": "A learned potential's quench, last relaxed in r²SCAN+rVV10 by our DFT code.", "cubic_cell_side_angstrom": 11.593, "positions_angstrom": {"Hf": [[10.56, 8.1, 10.17], [5.49, 9.89, 1.08], [10.97, 0.3, 10.16], [10.99, 5.43, 2.32], [2.58, 10.4, 2.63], [1.3, 6.26, 7.7], [11.34, 2.29, 1.7], [11.2, 10.03, 1.37], [4.05, 10.62, 5.79], [4.77, 8.0, 3.71], [8.46, 2.07, 9.2], [4.53, 1.36, 7.98], [4.3, 7.91, 9.05], [11.18, 4.58, 5.51], [9.51, 11.0, 7.41], [6.75, 8.28, 6.39], [5.5, 6.67, 0.38]], "La": [[3.09, 1.09, 11.35], [4.29, 4.92, 5.56], [8.07, 10.28, 4.1], [8.19, 0.63, 1.03], [10.74, 4.64, 9.87], [1.47, 7.43, 4.31], [9.88, 1.59, 4.61], [3.61, 4.44, 9.65], [1.05, 2.04, 8.02], [6.54, 10.55, 9.25], [1.73, 10.07, 8.27], [1.95, 7.84, 0.36], [7.38, 5.95, 9.02], [1.87, 2.02, 4.23], [7.58, 4.07, 1.21], [10.08, 7.85, 6.41], [3.22, 4.5, 1.87], [5.47, 1.37, 3.42], [7.15, 2.63, 6.36], [7.92, 5.76, 4.43]], "O": [[1.34, 0.43, 9.92], [11.38, 11.48, 8.06], [2.77, 0.33, 6.98], [1.22, 6.28, 2.14], [5.5, 5.27, 1.81], [3.53, 6.46, 3.78], [8.23, 8.15, 4.86], [5.69, 9.52, 4.99], [0.93, 8.04, 6.77], [10.02, 10.65, 5.55], [6.47, 2.11, 1.66], [3.61, 8.82, 1.95], [3.8, 3.28, 11.56], [5.28, 0.58, 6.19], [4.89, 3.36, 7.37], [0.81, 9.29, 2.9], [3.96, 9.36, 7.4], [1.27, 4.44, 8.84], [2.65, 8.71, 9.84], [5.15, 8.6, 10.99], [6.21, 8.19, 8.35], [9.42, 2.36, 2.36], [9.05, 1.33, 7.13], [6.52, 10.9, 2.49], [11.08, 8.04, 0.65], [6.59, 1.44, 8.58], [8.95, 0.01, 9.52], [5.72, 6.91, 5.2], [7.74, 9.99, 7.01], [8.0, 6.73, 6.88], [3.45, 6.17, 0.13], [10.79, 0.76, 0.51], [1.81, 2.39, 1.75], [8.35, 3.9, 8.45], [7.59, 1.09, 4.5], [4.49, 11.57, 9.45], [1.63, 5.33, 5.88], [5.18, 6.2, 9.82], [10.64, 2.28, 9.46], [9.28, 3.92, 5.34], [1.52, 10.74, 0.96], [6.82, 10.71, 11.45], [10.09, 9.04, 8.41], [0.49, 7.0, 9.64], [0.26, 2.68, 5.9], [11.59, 3.87, 3.44], [10.97, 10.02, 10.83], [11.09, 4.19, 0.69], [3.73, 3.28, 3.94], [6.0, 8.07, 2.03], [3.31, 6.45, 7.98], [10.91, 5.66, 7.24], [3.28, 0.1, 4.09], [8.29, 2.55, 11.08], [9.5, 10.52, 2.22], [7.18, 5.87, 11.39], [10.84, 6.31, 4.39], [3.18, 9.16, 4.47], [3.09, 2.26, 9.05], [4.1, 11.34, 1.47], [9.39, 6.55, 10.02], [9.01, 5.57, 2.4], [6.35, 4.09, 4.82], [0.09, 0.97, 3.24]]}}, "density": {"method": "The volume that VASP's r²SCAN+rVV10 gave after the learned potential's quench.", "known_error": "It was 4% from the measured density (root mean square) in 45 oxide glasses and dense films.", "g_per_cm3": 7.29}, "thermal_conductivity": {"method": "Calculated by the harmonic theory of Allen and Feldman, in r²SCAN+rVV10 without spin, by our plane-wave PAW DFT code. That relaxed the cell's atoms again at its volume, to 0.003 eV/Å, and found its force constants by perturbation theory, at 500 eV and Γ. They were interpolated to 4×4×4 wavevectors, with the long-ranged forces of the Born charges. A mode's diffusivity sums its couplings to the others by the heat flux, and we gave that sum's delta function a Gaussian's standard deviation of 0.93 meV, which is four spacings of the lower half of the modes. The modes have Bose–Einstein statistics, and the structure is frozen at every temperature. Anharmonicity, the long free paths of sound waves, any electrons' heat and a film's interfaces are left out.", "known_error": "It usually reads low, and it failed its check on films. For about 55 bulk oxide glasses at room temperature, it gave a median 0.8 of the measured value, and 0.65 to 1.1 for eight in ten. About a quarter of those were measured as diffusivities, which we multiplied by our own heat capacities. For 19 oxide and nitride films the median was 0.8 too, but that range was 0.5 to 1.6, and it predicted the changes between one laboratory's films no better than assuming none. In–Zn and In–Ga–Zn oxides read 0.45 to 0.75, and no oxide of Hf or Zr could be checked. Other temperatures are nearly unchecked, and the cold values can be much lower still, as Si₃N₄'s was at 100 K.", "at_300_k_w_per_m_k": 0.7, "along_x_y_and_z_at_300_k_w_per_m_k": [0.706, 0.724, 0.669], "by_temperature_w_per_m_k": {"100 K": 0.389, "150 K": 0.513, "200 K": 0.6, "250 K": 0.659, "300 K": 0.7, "400 K": 0.748, "500 K": 0.774, "600 K": 0.789}}, "dielectric_response": {"method": "Perturbation theory in r²SCAN+rVV10 by our DFT code, on a shifted 2×2×2 mesh, with the ions' part from the harmonic modes at Γ. One soft mode can dominate that part in a cell.", "known_error": "These weren't themselves checked against measurements. In 356 oxide cells both constants were a median 2% above those of a method in VASP, whose static constant erred by about 25% against measured oxides. That one was 1.6 to 1.8 times too high for five of nine films with much La or Zr, and only 0.4 to 0.6 of the four highest measured constants, those of Nb₂O₅, SrTa₂O₆, LaLuO₃ and a bismuth borate.", "electronic_dielectric_constant": 4.08, "static_dielectric_constant": 21.8, "mean_born_charges_e": {"Hf": 4.67, "La": 4.12, "O": -2.53}}, "run_times": ["r²SCAN+rVV10 relaxation, perturbation theory with a field and Allen–Feldman sums in our DFT code (101 atoms): 946 s on 16 vCPUs (AMD EPYC)."]}